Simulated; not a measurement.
{"formula": "Rb2YPuO6", "space_group": "Fm-3m", "property": "orbital make-up of the electronic states", "method": {"name": "r²SCAN+U (U = 1 eV on Pu), with Löwdin's projections of the states", "program": "dft", "known_error": "We haven't tested it with a U on an f shell, and without a U another choice of orbitals often changes a share by 10 to 60% of itself, and typically moves a centre by 0.1 eV, or by 0.3 for an early metal's d and 0.7 for a metal's p."}, "notes": ["The DFT code projects the states on free atoms' orbitals, made orthogonal by Löwdin's method, and our own script averages over energy, so counts and shares are approximate.", "A shell's centre is the mean energy of the middle 80% of its filled states, over all its element's atoms, and its marks are the means around their 10% and 90% points. Its count includes its share of the bonds, so a formally empty shell has one too.", "What a shell has below the lowest energy that is counted, as in the 2s bands of N, O and F, is left out, so its count can be short.", "Energies are from the valence-band top, and states are counted down to −12 eV, or −17 for Rb 4p. A shell may have gaps between its marks, so its centre is a mean and needn't be a level. Weight in a distant band can pull a mark far out, and the centre too.", "The U lowers the filled states of the shell that it acts on and raises the empty ones, so these figures depend on its size.", "In reality the 5f states of Pu are much changed by spin–orbit coupling and by correlation, which are left out, so their figures are only a rough guide.", "The shares of the highest filled and the lowest empty state are means over any states that are degenerate with them. Those within 0.3 eV can differ, since a flatter band nearby can outweigh that state.", "The rest of the states lies in shells that aren't named, such as most elements' outer s, or in no orbital, as between the atoms. Most metals' empty p shells aren't projected on, so their neighbours' counts and shares take in part of that weight.", "The d shells of Y and Pu are wide enough to take in part of the neighbours' states, so their weight in the filled states can be too high.", "These states are calculated without spin–orbit coupling, which would split Rb 4p.", "The remaining notes are on the crystal's structure and ground state.", "With spin–orbit coupling a gap in r²SCAN+U is usually too narrow, so it needn't be nearer the real one than the gap without.", "r²SCAN+U can choose the wrong magnetic order, or give one to a crystal that really has none."], "caution": "The crystal's structure or ground state is in some doubt; see the notes after the results.", "structure": {"cell": {"a": 8.567}, "sites": [["Rb", "8c", 0.25, 0.25, 0.25], ["Y", "4a", 0, 0, 0], ["Pu", "4b", 0.5, 0.5, 0.5], ["O", "24e", 0.2652, 0, 0]], "relaxed_in": "r²SCAN+U (U = 1 eV on Pu)", "starting_structure": "a calculated one from the Alexandria database"}, "values": {"filled_shells": {"Rb 4p": {"electrons_per_atom": 5.9, "centre_eV": -8.48, "lower_mark_eV": -8.6, "upper_mark_eV": -7.9}, "Y 4d": {"electrons_per_atom": 1.2, "centre_eV": -2.22, "lower_mark_eV": -4.7, "upper_mark_eV": -0.6}, "Pu 6d": {"electrons_per_atom": 1.7, "centre_eV": -2.74, "lower_mark_eV": -5.5, "upper_mark_eV": -2.2}, "Pu 5f": {"electrons_per_atom": 4.7, "centre_eV": -1.72, "lower_mark_eV": -2.6, "upper_mark_eV": -0.9}, "O 2p": {"electrons_per_atom": 4.7, "centre_eV": -1.61, "lower_mark_eV": -3.1, "upper_mark_eV": -0.2}}, "shares_within_0.3_eV_of_the_valence_band_top_percent": {"O 2p": 91, "Pu 5f": 3, "Y 4d": 1, "the rest": 5}, "shares_within_0.3_eV_of_the_conduction_band_bottom_percent": {"Pu 5f": 76, "O 2p": 19, "Y 4d": 3, "the rest": 3}, "shares_of_the_highest_filled_state_percent": {"O 2p": 99, "the rest": 1}, "shares_of_the_lowest_empty_state_percent": {"Pu 5f": 77, "O 2p": 16, "Y 4d": 5, "the rest": 3}}, "ground_state": {"method": "r²SCAN+U", "program": "dft", "energy_above_hull_meV_per_atom": 12, "magnetic_order": "antiferromagnetic"}, "notes_on_the_results": {"notes": ["The highest energy at which Rb 4p holds most of the states is −8.31 eV, and the next band begins 4.60 eV above that.", "The remaining notes are on the crystal's structure and ground state.", "The ground state's moments on plutonium are the spins alone, without the orbital moments that spin–orbit coupling brings. The real moments on plutonium, and their order, may be quite different, or they may vanish.", "The electrons with a U may settle in several states, and this is the lowest that a search found in this cell."]}, "run_times": {"this_property": ["r²SCAN+U single point with density of states (20 atoms, 5×5×5 k-mesh, 11×11×11 k-mesh for the density of states, spin-polarised): 1.9 min on 16 vCPUs (Intel Xeon)."]}}